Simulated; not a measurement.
{"formula": "Fe3Sb(PO4)6", "space_group": "R3", "property": "orbital make-up of the electronic states", "method": {"name": "r²SCAN+U (U = 2.5 eV on Fe), with Löwdin's projections of the states", "program": "our DFT code", "known_error": "In our tests on eleven compounds of Cr to Ni, VASP's U, which acts on other orbitals than our DFT code's, gave the d states 1 to 9 points more of the valence edge, in one made the lowest empty state another band's, and moved the d states' centre up by up to 0.4 eV and the anion's p down by up to 0.6 in the five where those were compared, while another choice of orbitals often changes a share by 10 to 60% of itself."}, "notes": ["Our DFT code projects the states on free atoms' orbitals, made orthogonal by Löwdin's method, and our own script averages over energy, so counts and shares are approximate.", "A shell's centre is the mean energy of the middle 80% of its filled states, over all its element's atoms, and its marks are the means around their 10% and 90% points. Its count includes its share of the bonds, so a formally empty shell has one too.", "What a shell has below the lowest energy that is counted, as in the 2s bands of N, O and F, is left out, so its count can be short.", "Energies are from the Fermi level, and states are counted down to −12 eV, or −17 for Sb 5s. A shell may have gaps between its marks, so its centre is a mean and needn't be a level. Weight in a distant band can pull a mark far out, and the centre too.", "The U lowers the filled states of the shell that it acts on and raises the empty ones, so these figures depend on its size.", "Densities of states are of both spins, and are converged to about 5%, except beside narrow peaks and in dips. Those at the Fermi level are averaged over about 0.1 eV, so beside a steep edge they take in its tail.", "The rest of the states lies in shells that aren't named, such as most elements' outer s, or in no orbital, as between the atoms. Most metals' empty p shells aren't projected on, so their neighbours' counts and shares take in part of that weight.", "These states are calculated without spin–orbit coupling, which would split Sb 5p.", "The remaining notes are on the crystal's structure and ground state.", "r²SCAN+U can choose the wrong magnetic order, or give one to a crystal that really has none."], "caution": "The crystal's structure or ground state is in some doubt; see the notes after the results.", "structure": {"cell": {"a": 8.402, "c": 22.066}, "sites": [["Fe", "3a", 0, 0, 0], ["Fe", "3a", 0, 0, 0.218], ["Fe", "3a", 0, 0, 0.5082], ["Sb", "3a", 0, 0, 0.7199], ["P", "9b", 0.052, 0.3824, 0.2768], ["P", "9b", 0.0431, 0.6645, 0.7784], ["O", "9b", 0.0242, 0.2032, 0.9482], ["O", "9b", -0.0287, 0.8013, 0.7729], ["O", "9b", 0.006, 0.8114, 0.0535], ["O", "9b", 0.0778, 0.2158, 0.5599], ["O", "9b", 0.0926, 0.2291, 0.2646], ["O", "9b", 0.1407, 0.4714, 0.3382], ["O", "9b", 0.1939, 0.7446, 0.124], ["O", "9b", 0.1865, 0.735, 0.829]], "relaxed_in": "r²SCAN+U (U = 2.5 eV on Fe)", "starting_structure": "a calculated one from the Alexandria database"}, "values": {"filled_shells": {"Fe 3d": {"electrons_per_atom": 5.6, "centre_eV": -5.65, "lower_mark_eV": -7.7, "upper_mark_eV": -1.8}, "Sb 5s": {"electrons_per_atom": 0.6, "centre_eV": -10.58, "lower_mark_eV": -11.1, "upper_mark_eV": -5.2}, "Sb 5p": {"electrons_per_atom": 1.1, "centre_eV": -7.17, "lower_mark_eV": -9.0, "upper_mark_eV": -3.0}, "P 3p": {"electrons_per_atom": 1.0, "centre_eV": -5.07, "lower_mark_eV": -7.3, "upper_mark_eV": -2.3}, "O 2p": {"electrons_per_atom": 5.0, "centre_eV": -2.94, "lower_mark_eV": -7.0, "upper_mark_eV": -0.6}}, "states_at_the_fermi_level_per_eV_per_atom": 0.22, "mean_states_per_eV_per_atom_in_ranges_from_the_fermi_level": {"−1.5 to 0 eV": 0.7, "−0.3 to 0 eV": 0.31, "0 to 0.3 eV": 0.2, "0 to 1.5 eV": 0.078}, "shares_at_the_fermi_level_percent": {"O 2p": 95, "Fe 3d": 3, "the rest": 2}, "states_at_the_fermi_level_per_eV_per_atom_of_its_element": {"Fe 3d": 0.081, "Sb 5s": 0.001, "Sb 5p": 0.003, "P 3p": 0.006, "O 2p": 0.3}}, "ground_state": {"method": "r²SCAN+U", "program": "our DFT code", "energy_above_hull_meV_per_atom": 121, "magnetic_order": "ferrimagnetic"}, "notes_on_the_results": {"notes": ["Within 1.5 eV of the Fermi level the density of states, per eV and atom and averaged over about 0.1 eV, is highest (0.95) at −0.75 eV. Within 1.5 eV of the Fermi level it is lowest (0.000) at the upper end of that range.", "The remaining notes are on the crystal's structure and ground state.", "The Fe ions lie on a symmetry axis and, by a rough count from the net moment, may have their d level partly filled. Uniform strains that split it led to no clearly lower state, but no run started from a Jahn–Teller distortion that alternates from ion to ion. So r²SCAN+U could have missed a gap that needs such a distortion, or an order of the orbitals or charges.", "The electrons with a U may settle in several states, and this is the lowest that a search found in this cell.", "The crystal comes out as a metal with its U, which suits insulators: a U favours moments, and an order of charges or orbitals that would open a gap can be missed."]}, "run_times": {"this_property": ["Our DFT code, r²SCAN+U single point with density of states (34 atoms, 5×5×5 k-mesh, 10×10×10 k-mesh for the density of states, spin-polarised): 16 min on 16 vCPUs (AMD EPYC)."]}}